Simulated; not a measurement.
{"formula": "YPdPtAl", "space_group": "P6_3mc", "property": "orbital make-up of the electronic states", "method": {"name": "r²SCAN, with Löwdin's projections of the states", "program": "our DFT code", "known_error": "In our tests on 61 crystals, our DFT code and VASP agreed within 0.05 eV on a centre and 1 point on a share nine times in ten, but another choice of orbitals often changes a share by 10 to 60% of itself, and typically moves a centre by 0.1 eV, or by 0.3 for an early metal's d and 0.7 for a metal's p."}, "notes": ["Our DFT code projects the states on free atoms' orbitals, made orthogonal by Löwdin's method, and our own script averages over energy, so counts and shares are approximate.", "A shell's centre is the mean energy of the middle 80% of its filled states, over all its element's atoms, and its marks are the means around their 10% and 90% points. Its count includes its share of the bonds, so a formally empty shell has one too.", "Energies are from the Fermi level, and states are counted down to −12 eV, or −17 for Y 4d and Al 3p. A shell may have gaps between its marks, so its centre is a mean and needn't be a level. Weight in a distant band can pull a mark far out, and the centre too.", "Densities of states are of both spins, and are converged to about 5%, except beside narrow peaks and in dips. Those at the Fermi level are averaged over about 0.1 eV, so beside a steep edge they take in its tail.", "The rest of the states lies in shells that aren't named, such as most elements' outer s, or in no orbital, as between the atoms. Most metals' empty p shells aren't projected on, so their neighbours' counts and shares take in part of that weight.", "The d shell of Y is wide enough to take in part of the neighbours' states, so its weight in the filled states and at the Fermi level can be too high.", "These states are calculated without spin–orbit coupling, which would split Pt 5d."], "values": {"filled_shells": {"Y 4d": {"electrons_per_atom": 2.0, "centre_eV": -2.76, "lower_mark_eV": -5.9, "upper_mark_eV": -0.3}, "Pd 4d": {"electrons_per_atom": 9.3, "centre_eV": -3.41, "lower_mark_eV": -5.0, "upper_mark_eV": -2.1}, "Pt 5d": {"electrons_per_atom": 9.0, "centre_eV": -3.69, "lower_mark_eV": -5.1, "upper_mark_eV": -2.1}, "Al 3p": {"electrons_per_atom": 2.2, "centre_eV": -3.32, "lower_mark_eV": -5.9, "upper_mark_eV": -0.4}}, "states_at_the_fermi_level_per_eV_per_atom": 0.51, "mean_states_per_eV_per_atom_in_ranges_from_the_fermi_level": {"−1.5 to 0 eV": 0.41, "−0.3 to 0 eV": 0.48, "0 to 0.3 eV": 0.55, "0 to 1.5 eV": 0.47}, "shares_at_the_fermi_level_percent": {"Al 3p": 34, "Y 4d": 31, "Pt 5d": 8, "Pd 4d": 7, "the rest": 20}, "states_at_the_fermi_level_per_eV_per_atom_of_its_element": {"Y 4d": 0.64, "Pd 4d": 0.14, "Pt 5d": 0.16, "Al 3p": 0.7}}, "structure": {"cell": {"a": 4.325, "c": 9.22}, "sites": [["Y", "2b", "1/3", "2/3", 0], ["Pd", "2b", "1/3", "2/3", 0.3302], ["Pt", "2b", "1/3", "2/3", 0.6704], ["Al", "2a", 0, 0, 0.2404]], "relaxed_in": "r²SCAN", "starting_structure": "a calculated one from the Open Quantum Materials Database"}, "ground_state": {"method": "r²SCAN", "program": "our DFT code", "energy_above_hull_meV_per_atom": 12, "magnetic_order": "none"}, "notes_on_the_results": {"notes": ["Within 1.5 eV of the Fermi level the density of states, per eV and atom and averaged over about 0.1 eV, is highest (0.73) at +1.35 eV. Within 1.5 eV of the Fermi level it is lowest (0.18) at +0.85 eV."]}, "run_times": {"this_property": ["Our DFT code, r²SCAN single point with density of states (8 atoms, 400 k-points, 2,268-point k-mesh for the density of states): 53 s on 4 vCPUs (AMD EPYC)."]}}